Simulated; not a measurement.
{"title": "On fluorinated α-Al₂O₃(0001), with 10.2 F per nm², one Al atom takes 2 hfac in exchange for the surface's halide", "sort": "ligand exchange", "process": "A model of a step in thermal atomic layer etching. Materials and reagents are varied systematically, so this pair needn't be a known or workable etch.", "surface": "fluorinated α-Al₂O₃(0001), with 10.2 F per nm². The reacting atom is one of the top Al atoms, chosen for its bonds to F. As prepared it has 2 O and 2 F as neighbours, of which 1 F is terminal. But the starting surface here is a rebuilt form that a search found, 0.97 eV below the prepared one in r²SCAN+rVV10, in which the Al atom has moved 5.5 Å and has 3 F and 3 O as neighbours.", "notation": "Each energy is that of its equation's right side less the left, so it's negative where energy is released. What isn't in square brackets is a gas. hfac is hexafluoroacetylacetonate.", "series": [{"series": "On fluorides and fluorinated surfaces, a metal atom takes 2 hfac in exchange for the surface's halide", "what_changes": "the surface", "here": "fluorinated α-Al₂O₃(0001), with 10.2 F per nm²"}, {"series": "On surfaces of Al₂O₃ that end in a halide, a metal atom takes 2 hfac in exchange for the surface's halide", "what_changes": "the face or the site", "here": "fluorinated α-Al₂O₃(0001), with 10.2 F per nm²"}, {"series": "On fluorinated α-Al₂O₃(0001), with 10.2 F per nm², one Al atom takes 2 of an anionic ligand in exchange for the surface's halide", "what_changes": "the ligand", "here": "hfac"}, {"series": "On fluorinated α-Al₂O₃(0001), with 10.2 F per nm², one Al atom takes one hfac after another", "what_changes": "their number", "here": 2}], "method": {"slab": "The slab was cut from the bulk crystal, with 4 Al–O₃–Al layers, of which the lowest is held. Some of the top layer's O were each exchanged for two F, at places that were sought with the learned potential PET-MAD and ranked in r²SCAN+rVV10. Its back has the same ending, which is held too. For this record DFT relaxed all but the 42 held atoms of the slab's 154 (Al₅₆O₇₀F₂₈), in a periodic cell of 12.58 by 12.58 Å at 120° (1.37 nm²) that is 30 Å high.", "dft": "Plane-wave PAW DFT in our DFT code, with a cutoff of 570 eV (around which the plane waves fade out), the Γ point alone, Gaussian smearing of 0.02 eV and a dipole correction. Each gas is one molecule in a box, at the same cutoff. Structures were converged on r²SCAN+rVV10's own forces, to 0.03 eV/Å unless a doubt says otherwise, by our optimiser, in which a learned potential only chooses the next point. Each energy is then a single point with a search for lower electronic states, magnetic ones included. The values in HSE06-D3(BJ), rev-vdW-DF2, RPBE and ωB97M-V are such single points on r²SCAN+rVV10's structures, and not those methods' own minima or saddles. RPBE has no dispersion term, so can put a state that dispersion binds, as it does a large adsorbed molecule, far too high.", "search": "Each changed surface was searched with the potential PET-MAD-S 1.6, learned from r²SCAN without spin, with D3(BJ) added, in 528 to 672 relaxations from random starts, short hot dynamics, ligands placed anew and hops of anions. Only forms in which every ligand is whole and bonded to the reacting atom, and no other metal atom has moved by over 1.6 Å, were counted. Those counts include a deeper search, from new starts and with more moves of anions, for the starting surface, the surface with 1 hfac on its Al atom and 1 F fewer, the surface with 2 hfac on its Al atom and 2 F fewer and the surface without its Al atom and 3 F. The prepared surface stays the start unless DFT puts another form over 0.1 eV lower. A further search began from a form of the state before that DFT had relaxed. The vacancy was also searched without the limit on moves, which found nothing over 0.1 eV below the given form. More starts were then made from these states' forms and their relatives' (with other ligands, or more or fewer, on this slab or a like one), and most were first relaxed and ranked with a second learned potential. Such a start led DFT to the given form of [the starting surface], [the surface with 2 hfac on its Al atom and 2 F fewer] and [the surface without its Al atom and 3 F]. This record's counts and times leave out that ranking, and the starts that weren't kept. Molecules' shapes and spins were searched with the learned potential OrbMol-v2. DFT relaxed the lowest one or few of each, and its own lowest is given. A lower form may exist."}, "known_errors": ["This sort missed our check against the temperatures at which chlorosilanes and TiCl₄ begin to etch fluoride powders, which tests only an order. Over 17 cases, the energy of an atom's whole removal from one flat face in r²SCAN+rVV10 put 28 of 38 like pairs (74%) in the measured order, where the mark was 75% and chance gives 50%. Those cases rest on seven slabs, and no other ligand or sort of surface was tested.", "A search with twice the effort and another seed led DFT to a form of one of the changed surfaces over 0.1 eV lower in 11 of 46 repeated cases (by up to 1.33 eV). Those repeats were made without any deeper search. On halides, slabs with 1.5 to 2.1 times the atoms changed 12 cases' energies by 0.076 eV on average (2.1% of their mean size), and by at most 0.22. VASP, on the same structures and where it found the same total moments, changed 26 cases' energies by 0.035 eV on average (1.3% of their mean size), and by at most 0.18. A finer k-mesh changed 24 cases' energies by 0.007 eV on average (0.2% of their mean size), and by at most 0.08.", "With two or more ligands on the atom, one search alone can miss a far lower form. ", "Molecules and crystals passed our check of the changes between like cases, against measured or tabulated enthalpies, which include the vibrations that these energies lack. r²SCAN+rVV10's mean errors, with their shares of the enthalpies' mean size, were 0.17 eV (5%) for 19 sublimations of halides, 0.10 eV (9%) for 13 gaseous dimers and adducts, 0.31 eV (33%) for 9 gas reactions that each exchange two to four F for Cl (half of it from InF₃ alone) and 0.33 eV (35%) for 4 reactions that form gaseous acetylacetonates. In the first two groups its values mostly lie above the enthalpies. On r²SCAN+rVV10's structures the four shares were 4, 8, 50 and 52% in HSE06-D3(BJ); 11, 10, 39 and 46% in rev-vdW-DF2; 43, 42, 41 and 53% in RPBE; 4, 5, 35 and 24% in ωB97M-V.", "Energies are electronic ones, extrapolated to no smearing, with no zero-point, thermal or entropy terms and no spin–orbit coupling. They hold for this slab and coverage, and the slab's size wasn't varied for this case.", "These are differences between minima. No barrier was calculated, nor any decomposition of the ligands, and each gas is the one written molecule, though some would condense or form larger ones."], "values": [{"quantity": "energy to take up the last ligand from its acid", "definition": "[the surface with 1 hfac on its Al atom and 1 F fewer] + Hhfac → [the surface with 2 hfac on its Al atom and 2 F fewer] + HF", "eV": {"r²SCAN+rVV10": -0.1, "ωB97M-V": -0.2}}, {"quantity": "energy for the atom to leave with its ligands", "definition": "[the surface with 2 hfac on its Al atom and 2 F fewer] → [the surface without its Al atom and 3 F] + AlF(hfac)₂", "eV": {"r²SCAN+rVV10": 4.35, "HSE06-D3(BJ)": 3.98, "rev-vdW-DF2": 3.57, "ωB97M-V": 4.35}}, {"quantity": "energy for the atom to leave as its plain halide", "definition": "[the starting surface] → [the surface without its Al atom and 3 F] + AlF₃", "eV": {"r²SCAN+rVV10": 4.46, "HSE06-D3(BJ)": 4.29, "rev-vdW-DF2": 3.89, "RPBE": 2.86, "ωB97M-V": 4.3}, "agreement": "The 4 methods with dispersion agree on the sign, and span 0.57 eV, or 13% of r²SCAN+rVV10's value. RPBE, without dispersion, has the same sign as r²SCAN+rVV10."}, {"quantity": "energy of the whole removal from this site", "definition": "[the starting surface] + 2 Hhfac → [the surface without its Al atom and 3 F] + AlF(hfac)₂ + 2 HF", "eV": {"r²SCAN+rVV10": 3.39, "HSE06-D3(BJ)": 3.25, "rev-vdW-DF2": 3.06, "RPBE": 2.4, "ωB97M-V": 3.22}, "agreement": "The 4 methods with dispersion agree on the sign, and span 0.33 eV, or 10% of r²SCAN+rVV10's value. RPBE, without dispersion, has the same sign as r²SCAN+rVV10."}], "notes": ["With 1 hfac, 1 of the surface's own F has gone to a new site, and that state's energy includes this, on which the methods can differ much.", "In the search for the surface with 2 hfac on its Al atom and 2 F fewer, the learned potential met a form 0.46 eV below the given one, in which a ligand was no longer bonded to the reacting atom, and which DFT didn't calculate. That form was passed over, so the state may be metastable."], "states": {"about": "All of these are r²SCAN+rVV10's, unless a key names another method. An atom's number is its place in the cell, and a bonded neighbour is any atom within about 1.3 times the sum of the covalent radii. A slab's gap and edges are those of the whole thin slab at its k-points, surface states and underside included, so they aren't the material's own. Where a molecule has no bound empty level, its LUMO is a state of its box. The dipole is the whole cell's, and is positive where its positive end is on top. Numbers differ from state to state. Positions are those of the reacting atom, its ligands and their bonded neighbours, or of the atoms around a vacancy, with the vacuum along +z.", "each": [{"state": "the starting surface", "formula": "Al₅₆O₇₀F₂₈", "other_starts_relaxed_by_dft_lie_higher_by_eV": [0.2, 0.27, 0.4, 0.97], "bonded_neighbours_Å": {"Al144": "F136 1.73, F149 1.85, F150 1.91, O127 1.89, O125 1.92, O121 1.93"}, "bonds_that_tie_it_to_the_surface_Å": {"Al144": [1.73, 1.85, 1.89, 1.91, 1.92, 1.93]}, "bader_charges_e": {"Al144": 2.62}, "gap_eV": {"r²SCAN+rVV10": 5.84, "HSE06-D3(BJ)": 6.89}, "band_edges_from_the_vacuum_eV": {"r²SCAN+rVV10": {"highest_filled": -8.89, "lowest_empty": -3.05}, "HSE06-D3(BJ)": {"highest_filled": -9.8, "lowest_empty": -2.9}}, "dipole_e_Å": 0.89, "positions_Å": "O121 10.51 3.51 14.92; O125 9.64 1.13 14.73; O127 12.09 1.51 14.76; F136 9.49 2.67 16.96; Al144 10.77 1.96 16.04; F149 10.54 0.27 16.77; F150 12.40 2.51 16.88"}, {"state": "the surface with 1 hfac on its Al atom and 1 F fewer", "formula": "Al₅₆C₅HO₇₂F₃₃", "other_starts_relaxed_by_dft_lie_higher_by_eV": [0.02, 0.02, 0.02, 1.11, 1.12, 1.29, 1.29], "bonded_neighbours_Å": {"Al144": "F136 1.78, O166 1.84, O127 1.86, O121 1.89, O125 1.92, O154 1.99"}, "bonds_that_tie_it_to_the_surface_Å": {"Al144": [1.78, 1.86, 1.89, 1.92]}, "ligands'_bonds_to_metal_atoms_Å": ["hfac: O154–Al143 1.87, O154–Al144 1.99, O166–Al144 1.84"], "rise_from_its_starting_place_Å": 0.03, "bader_charges_e": {"Al144": 2.61, "O154": -1.42, "O166": -1.31, "sum over the ligands": -0.88}, "gap_eV": {"r²SCAN+rVV10": 3.0, "HSE06-D3(BJ)": 4.22}, "dipole_e_Å": 1.5}, {"state": "the surface with 2 hfac on its Al atom and 2 F fewer", "formula": "Al₅₆C₁₀H₂O₇₄F₃₈", "other_starts_relaxed_by_dft_lie_higher_by_eV": [0.07, 0.15, 0.16, 0.45, 0.55, 1.19, 1.21, 1.36, 1.39], "bonded_neighbours_Å": {"Al144": "F136 1.75, O127 1.87, O179 1.87, O125 1.89, O121 1.90, O153 1.97"}, "bonds_that_tie_it_to_the_surface_Å": {"Al144": [1.75, 1.87, 1.89, 1.9]}, "ligands'_bonds_to_metal_atoms_Å": ["hfac: O153–Al143 1.93, O153–Al144 1.97, O165–Al145 1.91", "hfac: O167–Al145 1.90, O179–Al144 1.87, O179–Al145 2.20"], "rise_from_its_starting_place_Å": 0.0, "bader_charges_e": {"Al144": 2.61, "O153": -1.42, "O165": -1.3, "O167": -1.28, "O179": -1.39, "sum over the ligands": -1.81}, "gap_eV": {"r²SCAN+rVV10": 2.8, "HSE06-D3(BJ)": 3.99}, "band_edges_from_the_vacuum_eV": {"r²SCAN+rVV10": {"highest_filled": -7.47, "lowest_empty": -4.67}, "HSE06-D3(BJ)": {"highest_filled": -8.32, "lowest_empty": -4.33}}, "dipole_e_Å": 2.03, "positions_Å": "O121 10.45 3.52 14.90; O125 9.64 1.10 14.78; O127 12.13 1.58 14.92; F136 9.28 2.62 16.86; Al143 9.88 -0.60 15.30; Al144 10.70 2.01 16.04; Al145 13.61 2.37 15.78; O153 10.61 0.23 16.88; C154 11.12 -0.52 17.84; C155 10.07 -1.51 18.32; F156 10.53 -2.49 19.06; F157 9.53 -2.06 17.17; F158 9.07 -0.90 18.95; C159 12.36 -0.57 18.38; C160 13.54 0.12 17.95; C161 14.81 -0.06 18.81; F162 14.82 -1.16 19.55; F163 14.81 1.00 19.67; F164 15.91 0.02 18.08; O165 13.64 0.92 17.03; H166 12.51 -1.30 19.16; O167 14.62 3.34 17.06; C168 14.45 3.69 18.24; C169 15.70 4.10 19.06; F170 15.65 3.51 20.27; F171 15.68 5.42 19.26; F172 16.81 3.73 18.46; C173 13.23 3.69 18.95; C174 12.07 3.23 18.40; C175 10.84 3.13 19.32; F176 9.95 4.06 19.03; F177 10.28 1.92 19.20; F178 11.20 3.27 20.60; O179 11.96 2.83 17.17; H180 13.24 4.00 19.98"}, {"state": "Hhfac", "formula": "C₅H₂O₂F₆", "bonded_neighbours_Å": {"H1": "O14 1.01"}, "bader_charges_e": {"H1": 0.65, "O14": -1.16}}, {"state": "HF", "formula": "HF", "bonded_neighbours_Å": {"H1": "F2 0.92"}, "bader_charges_e": {"H1": 0.72, "F2": -0.72}}, {"state": "the surface without its Al atom and 3 F", "formula": "Al₅₅O₇₀F₂₅", "other_starts_relaxed_by_dft_lie_higher_by_eV": [0.55, 0.56, 0.66, 0.76, 0.76, 0.93], "bonded_neighbours_Å": {"O125": "Al143 1.69, Al119 1.81, Al106 1.92", "O127": "Al144 1.74, Al113 1.78, Al106 1.87", "O121": "Al141 1.74, Al117 1.78, Al106 1.86", "Al141": "F147 1.64, F134 1.88, O133 1.74, O121 1.74", "Al143": "O125 1.69, O120 1.70, O129 1.71", "F148": "Al144 1.64", "Al119": "O133 1.77, O125 1.81, O88 1.90, O101 1.94, O98 2.00, F136 1.81", "F136": "Al119 1.81, Al110 1.83"}, "gap_eV": {"r²SCAN+rVV10": 5.66, "HSE06-D3(BJ)": 6.65}, "dipole_e_Å": 0.97, "positions_Å": "Al119 8.04 1.61 13.92; O121 10.47 3.60 14.77; O125 9.54 1.13 14.81; O127 12.18 1.55 14.78; F136 6.96 0.37 14.67; Al141 8.96 3.99 15.53; Al143 9.84 -0.53 15.00; F148 13.44 2.67 17.14"}, {"state": "AlF(hfac)₂", "formula": "AlC₁₀H₂O₄F₁₃", "bonded_neighbours_Å": {"Al1": "F2 1.65, O29 1.83, O3 1.83, O17 1.89, O15 1.89"}, "bader_charges_e": {"Al1": 2.61, "F2": -0.87, "O3": -1.32, "O15": -1.28, "O17": -1.28, "O29": -1.32}, "homo_lumo_gap_eV": {"r²SCAN+rVV10": 3.45, "HSE06-D3(BJ)": 4.32}, "positions_Å": "Al1 11.35 9.92 8.15; F2 12.00 9.76 6.64; O3 10.23 11.32 8.51; C4 8.98 11.44 8.32; C5 8.45 12.84 8.65; F6 8.69 13.12 9.94; F7 9.07 13.75 7.91; F8 7.14 12.94 8.43; C9 8.12 10.45 7.88; C10 8.64 9.18 7.64; C11 7.70 8.03 7.22; F12 6.45 8.46 7.03; F13 8.14 7.48 6.09; F14 7.68 7.09 8.17; O15 9.84 8.84 7.77; H16 7.07 10.66 7.75; O17 12.74 11.03 8.80; C18 13.62 10.76 9.65; C19 14.66 11.88 9.84; F20 15.24 12.18 8.68; F21 15.62 11.53 10.71; F22 14.05 12.97 10.31; C23 13.72 9.58 10.40; C24 12.73 8.63 10.24; C25 12.75 7.35 11.08; F26 13.80 7.31 11.91; F27 11.64 7.28 11.82; F28 12.80 6.27 10.29; O29 11.75 8.68 9.43; H30 14.51 9.44 11.11"}, {"state": "AlF₃", "formula": "AlF₃", "bonded_neighbours_Å": {"Al1": "F4 1.63, F3 1.63, F2 1.63"}, "bader_charges_e": {"Al1": 2.6, "F4": -0.87}}]}, "run_times": ["r²SCAN+rVV10 relaxation in our DFT code, with the learned potential PET-MAD choosing the steps, 39 runs (150 to 180 atoms): 64 to 509 s each on 16 vCPUs (AMD EPYC, AMD EPYC 9755, Intel Xeon, Intel Xeon 6975P-C).", "r²SCAN+rVV10 single point in our DFT code, with a search for lower electronic states, 38 runs (150 to 180 atoms): 54 to 350 s each on 16 vCPUs (AMD EPYC, AMD EPYC 9755, Intel Xeon, Intel Xeon 6975P-C).", "search for low forms with the learned potential PET-MAD and D3(BJ), 12 runs (150 to 180 atoms): 1,534 to 7,473 s each on 16 vCPUs (AMD EPYC).", "search for low forms with the learned potential PET-MAD and D3(BJ), 2 runs (154 atoms): 2,964 to 3,187 s each on 32 vCPUs (AMD EPYC, Intel Xeon).", "rev-vdW-DF2 single point in our DFT code, with a search for lower electronic states, 5 runs (150 to 180 atoms): 95 to 126 s each on 16 vCPUs (AMD EPYC 9755, Intel Xeon).", "RPBE single point in our DFT code, with a search for lower electronic states, 5 runs (150 to 180 atoms): 43 to 90 s each on 16 vCPUs (AMD EPYC, AMD EPYC 9755).", "HSE06-D3(BJ) single point in our DFT code, with a search for lower electronic states, 4 runs (150 to 180 atoms): 13 to 21 s each on one H100.", "ωB97M-V single point in our DFT code, with a search for lower electronic states, 4 runs (150 to 180 atoms): 32 to 36 s each on one H100.", "HSE06-D3(BJ) single point in our DFT code, with a search for lower electronic states (167 atoms): 404 s on 16 vCPUs (AMD EPYC).", "ωB97M-V single point in our DFT code, with a search for lower electronic states (167 atoms): 1,259 s on 16 vCPUs (AMD EPYC).", "search for a molecule's low forms with the learned potential OrbMol-v2, 4 runs (2 to 30 atoms): 16 to 238 s each on 8 vCPUs (AMD EPYC).", "r²SCAN+rVV10 relaxation of a molecule in our DFT code, with the learned potential OrbMol-v2 choosing the steps, 4 runs (2 to 30 atoms): 12 to 60 s each on 16 vCPUs (AMD EPYC).", "r²SCAN+rVV10 single point of a molecule in our DFT code, with a search for lower electronic states, 2 runs (15 to 30 atoms): 29 to 62 s each on 16 vCPUs (AMD EPYC).", "rev-vdW-DF2 single point of a molecule in our DFT code, with a search for lower electronic states, 2 runs (15 to 30 atoms): 20 to 34 s each on 16 vCPUs (AMD EPYC).", "RPBE single point of a molecule in our DFT code, with a search for lower electronic states, 2 runs (15 to 30 atoms): 13 to 21 s each on 16 vCPUs (AMD EPYC).", "HSE06-D3(BJ) single point of a molecule in our DFT code, with a search for lower electronic states (15 atoms): 19 s on one H200.", "ωB97M-V single point of a molecule in our DFT code, with a search for lower electronic states, 2 runs (15 to 30 atoms): 22 to 29 s each on one H200.", "r²SCAN+rVV10 single point of a molecule in our DFT code, with a search for lower electronic states, 2 runs (2 to 4 atoms): 29 to 32 s each on 8 vCPUs (AMD EPYC).", "rev-vdW-DF2 single point of a molecule in our DFT code, with a search for lower electronic states, 2 runs (2 to 4 atoms): 18 s each on 8 vCPUs (AMD EPYC).", "RPBE single point of a molecule in our DFT code, with a search for lower electronic states, 2 runs (2 to 4 atoms): 9 to 10 s each on 8 vCPUs (AMD EPYC).", "HSE06-D3(BJ) single point of a molecule in our DFT code, with a search for lower electronic states, 2 runs (2 to 4 atoms): 19 to 20 s each on 8 vCPUs (AMD EPYC).", "ωB97M-V single point of a molecule in our DFT code, with a search for lower electronic states, 2 runs (2 to 4 atoms): 63 to 66 s each on 8 vCPUs (AMD EPYC).", "HSE06-D3(BJ) single point of a molecule in our DFT code, with a search for lower electronic states (30 atoms): 20 s on one H100."]}